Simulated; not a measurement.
{"formula": "NbPd3", "space_group": "I4/mmm", "property": "surface energy and work function", "of": {"face": "(1 1 2)", "termination": "NbPd3, with NbPd3 at 2.27 Å beneath it as cut"}, "method": {"name": "r²SCAN on a slab", "program": "dft", "known_error": "In our r²SCAN tests, work functions were 0.2 eV too low on average and up to 0.7 (37 faces of 16 crystals), and five elements' mean surface energies within 21% of measurement; compounds' are untested."}, "notes": ["The surface stress is rough: in our test on one face of a metal, it went from 0.8 to 1.9 N/m with the mesh and the thickness.", "The cut breaks 22.3 Nb–Pd (2.76 to 2.80 Å) and 22.3 Pd–Pd (2.76 to 2.80 Å) bonds per nm², for the two new faces together.", "The slab is bare and stoichiometric. A learned potential (PET-OMat) chose its cut and starting positions, from which r²SCAN relaxed it. A reconstruction may have been missed, and no other thickness was tried."], "structure": {"cell": {"a": 3.901, "c": 8.027}, "sites": [["Nb", "2a", 0, 0, 0], ["Pd", "2b", 0, 0, 0.5], ["Pd", "4d", 0, 0.5, 0.25]], "relaxed_in": "r²SCAN", "starting_structure": "a measured one from the Crystallography Open Database", "slab": {"atoms": 28, "thickness_A": 15.9, "surface_cell": {"a": 4.87, "b": 5.52, "gamma": 90.0}}}, "values": {"surface_energy_J_per_m2": 1.94, "work_function_eV": 4.83, "tensile_surface_stress_averaged_over_directions_N_per_m": 2.3, "outer_atoms_move_out_from_slab_middle_A": {"Pd": 0.01, "Nb": -0.18}}, "ground_state": {"method": "r²SCAN", "program": "dft", "energy_above_hull_meV_per_atom": 0, "magnetic_order": "none"}, "run_times": {"this_property": ["The learned potential PET-OMat, first guess at the structure, which DFT may not use (4 atoms): 9 s on 4 vCPUs (AMD EPYC).", "The learned potential PET-OMat, screening and relaxations of candidate slabs, 3 runs (at most 112 atoms): from 23 s (1 face) to 2.0 min (13 faces) on 16 vCPUs (AMD EPYC), summing to 2.8 min.", "r²SCAN relaxation in a fixed cell, 5 runs (cell with vacuum): from 42 s (16 atoms, 100 k-points, 4 steps) to 5.4 min (32 atoms, 49 k-points, 7 steps) on 16 vCPUs, summing to 13 min.", "r²SCAN single point, 5 runs: from 34 s (8 atoms, 1,700 k-points) to 3.2 min (32 atoms, 100 k-points, cell with vacuum) on 16 vCPUs, summing to 6.3 min.", "r²SCAN single point, 5 runs: from 64 s (4 atoms, 3,332 k-points) to 3.5 min (8 atoms, 1,862 k-points) on 4 vCPUs, summing to 10 min.", "Together these used 6.7 vCPU-hours.", "These runs were for 5 cuts of its faces together."]}}